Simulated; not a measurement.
{"formula": "Ba2SrCaSb2O", "space_group": "Immm", "property": "Seebeck coefficient against doping and temperature", "of": {"carriers": "holes"}, "method": {"name": "Boltzmann equation at a constant relaxation time, on r²SCAN's bands with spin–orbit coupling and without rVV10", "program": "The DFT code and BoltzTraP2 26.3.1", "known_error": "In our tests on 18 doped crystals with gaps under 1 eV in r²SCAN, it missed 76 measured coefficients by 24 μV/K in the median, and nine in ten by under 100. Our checks add no k-points between the lines that a note describes, so a value can occasionally be off by several times what they show, above all where many bands cross near an edge, as in a supercell."}, "notes": ["Each mass is that of one parabolic band with as many holes and the same conductivity or Seebeck coefficient. Those are of the holes alone, and count the undoped crystal's own among them.", "While one sign of carrier conducts, the coefficient depends on how the relaxation time changes with energy, and not on its length. The second set of values has scattering in proportion to the density of states, which in doped crystals missed measurements by more, nearly always falling short, and sometimes had the wrong sign.", "The highest power factor is sought among the dopings of 10¹⁷ to 10²¹ per cm³ that give the coefficient the carriers' own sign, and leave the Fermi level within 0.5 eV of the gap.", "Doping only moves the Fermi level in the static crystal's bands, which is crude at 10²¹ per cm³. Phonon drag and polarons are left out, and whether the crystal can be so doped or so heated isn't calculated.", "The remaining notes are on the crystal's structure and ground state.", "Without spin–orbit coupling, a narrow gap in r²SCAN+rVV10 of a compound of Sb, Te, Hg or Tl can be too wide as well as too narrow.", "With spin–orbit coupling a gap in r²SCAN+rVV10 is usually too narrow, so it needn't be nearer the real one than the gap without."], "caution": "Some of these results are doubtful; see the notes after them.", "structure": {"cell": {"a": 4.924, "b": 5.021, "c": 17.775}, "sites": [["Ba", "4i", 0, 0, 0.3338], ["Sr", "2b", 0, 0.5, 0.5], ["Ca", "2d", 0.5, 0, 0.5], ["Sb", "4i", 0, 0, 0.1302], ["O", "2c", 0.5, 0.5, 0]], "relaxed_in": "r²SCAN+rVV10", "starting_structure": "a calculated one from the Open Quantum Materials Database"}, "values": {"net_doping_per_cm3": [1e+18, 1e+19, 1e+20, 1e+21], "seebeck_coefficient_microvolt_per_K": {"300 K": [378, 194, 61, 21], "600 K": [466, 281, 108, 42], "900 K": [173, 323, 152, 64]}, "seebeck_coefficient_with_scattering_by_density_of_states_microvolt_per_K": {"300 K": [313, 132, 35, -23], "600 K": [395, 218, 63, -46], "900 K": [10, 252, 92, -47]}, "seebeck_coefficient_by_axis_microvolt_per_K": {"a": {"300 K": [380, 197, 63, 12], "600 K": [471, 283, 108, 30], "900 K": [245, 324, 147, 52]}, "b": {"300 K": [374, 190, 59, 32], "600 K": [461, 279, 111, 56], "900 K": [85, 323, 162, 79]}, "c": {"300 K": [348, 157, -10, 16], "600 K": [390, 222, 63, 51], "900 K": [-198, 255, 157, 92]}}, "conductivity_over_relaxation_time_1e18_per_ohm_m_s": {"300 K": [0.11, 1.1, 8.3, 27], "600 K": [0.093, 0.9, 7.4, 26], "900 K": [0.17, 0.75, 6.2, 25]}, "conductivity_over_relaxation_time_by_axis_1e18_per_ohm_m_s": {"a": {"300 K": [0.22, 2.1, 17, 43], "600 K": [0.19, 1.8, 15, 44], "900 K": [0.3, 1.5, 12, 43]}, "b": {"300 K": [0.11, 1.0, 7.6, 35], "600 K": [0.088, 0.85, 6.8, 33], "900 K": [0.18, 0.71, 5.9, 31]}, "c": {"300 K": [0.0094, 0.084, 0.25, 2.6], "600 K": [0.0055, 0.049, 0.23, 2.1], "900 K": [0.016, 0.035, 0.22, 1.8]}}, "undoped_seebeck_coefficient_microvolt_per_K": {"300 K": -58, "600 K": -39, "900 K": -42}, "undoped_seebeck_coefficient_with_scattering_by_density_of_states_microvolt_per_K": {"300 K": -365, "600 K": -223, "900 K": -165}, "undoped_seebeck_coefficient_by_axis_microvolt_per_K": {"a": {"300 K": 113, "600 K": 77, "900 K": 50}, "b": {"300 K": -242, "600 K": -160, "900 K": -135}, "c": {"300 K": -528, "600 K": -411, "900 K": -331}}, "undoped_conductivity_over_relaxation_time_1e18_per_ohm_m_s": {"300 K": 2.4e-05, "600 K": 0.015, "900 K": 0.16}, "undoped_conductivity_over_relaxation_time_by_axis_1e18_per_ohm_m_s": {"a": {"300 K": 4.1e-05, "600 K": 0.025, "900 K": 0.26}, "b": {"300 K": 2.9e-05, "600 K": 0.017, "900 K": 0.19}, "c": {"300 K": 3.7e-06, "600 K": 0.0021, "900 K": 0.021}}, "undoped_carriers_of_each_sign_per_cm3": {"300 K": 100000000000000.0, "600 K": 7.2e+16, "900 K": 9.1e+17}, "fermi_level_below_the_valence_band_top_eV": {"300 K": [-0.05, 0.02, 0.15, 0.48], "600 K": [-0.16, -0.03, 0.14, 0.47], "900 K": [-0.26, -0.11, 0.1, 0.44]}, "conductivity_mass_in_electron_masses": {"300 K": [0.25, 0.26, 0.34, 1.0], "600 K": [0.31, 0.31, 0.38, 1.1], "900 K": [0.38, 0.38, 0.46, 1.1]}, "seebeck_mass_in_electron_masses": {"300 K": [0.41, 0.42, 0.45, 0.7], "600 K": [0.43, 0.44, 0.43, 0.7], "900 K": [0.44, 0.45, 0.45, 0.73]}, "highest_power_factor_over_relaxation_time_1e10_W_per_m_K2_s": {"300 K": 4.5, "600 K": 9.9, "900 K": 14}, "doping_at_that_power_factor_per_cm3": {"300 K": 3e+19, "600 K": 5e+19, "900 K": 8e+19}, "seebeck_coefficient_at_that_power_factor_microvolt_per_K": {"300 K": 129, "600 K": 162, "900 K": 168}, "gap_of_these_bands_eV": 0.56}, "ground_state": {"method": "r²SCAN+rVV10", "program": "dft", "energy_above_hull_meV_per_atom": 9, "magnetic_order": "none"}, "notes_on_the_results": {"notes": ["The undoped crystal's own electrons and holes change the coefficient by 10 μV/K or more up to 10¹⁹ per cm³ at 900 K, and the second set's often at heavier doping and lower temperature too. Those values hang on the gap, and on giving electrons and holes the same relaxation time. r²SCAN usually makes a gap too narrow. HSE06 gives these bands a gap of 0.76 eV.", "The bands have a gap of 0.56 eV, against a gap of 0.68 eV without spin–orbit coupling.", "Within 0.3 eV of their top, the valence bands have maxima at the zone-boundary point k = (0, 0, 1) (one valley). Here k is in the reciprocal axes of the conventional cell. Valleys with a barrier of under 15 meV between them count as one. Where two bands cross, the interpolation can make the crossing look like a valley.", "The sums count the calculated bands' states within 1.2 eV of the band edges, with BoltzTraP2's limit on the Fermi function's argument (fd._FD_XMAX) set to 60. For the second set, our script finds the mean squared velocity at each energy in bins of 0.005 meV, on up to eight randomly shifted k-meshes.", "BoltzTraP2 interpolated the bands from 201 k-points that symmetry leaves distinct, and misses further points near the edges by about 1 meV. The crystal's lattice planes lie up to 8.9 Å apart, so each k-point near a band edge was put on a line of 16 across the zone, at right angles to those planes. As a check, the sums were repeated with lines of half as many, and with a Fourier series that is smoother from one line to the next, each time with other random shifts. That changes the given tables of Seebeck coefficients and conductivities by 4% or less, with a coefficient's size taken as at least 86 μV/K and at most 500.", "The undoped values hang on the gap, and the coefficient above all on the assumption that electrons and holes have the same relaxation time. At 300 and 600 K they hold only for a perfect crystal, since a real one's defects can outnumber so few carriers.", "The values without an axis are for grains of all orientations side by side. It can conduct under 5% as well along c as it does at best, so the coefficient there is of little use, and a few carriers of the other sign can set it."]}, "run_times": {"this_property": ["r²SCAN single point, 2 runs (7 atoms): 9 s (48 k-points) and 17 s (240 k-points) on 4 vCPUs (AMD EPYC).", "r²SCAN single point with band energies, 2 runs (7 atoms, 100 k-points): 12 s (bands at 4 k-points) and 22 s (bands at 98 k-points) on 4 vCPUs (AMD EPYC).", "r²SCAN+SOC single point with band energies, 4 runs (7 atoms, 120 k-points): from 11 s (bands at 22 k-points) to 13 s (bands at 32 k-points) on 16 vCPUs, summing to 48 s.", "r²SCAN+SOC single point with band energies (7 atoms, 120 k-points, bands at 115 k-points): 93 s on 4 vCPUs (Intel Xeon).", "BoltzTraP2, band interpolation and Boltzmann transport, 3 runs (7 atoms, 7 bands): from 18 s to 30 s (both of those: 201 irreducible k-points) on 4 vCPUs (AMD EPYC), summing to 71 s.", "BoltzTraP2, band interpolation and search for valleys (7 atoms, 7 bands, 92 irreducible k-points): 6 s on 4 vCPUs (Intel Xeon).", "Together these used 28 vCPU-minutes."]}}